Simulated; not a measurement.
{"formula": "Mg2Ir3PdSn4", "space_group": "P-4m2", "property": "Mössbauer parameters", "of": {"nucleus": "119Sn"}, "method": {"name": "r²SCAN", "program": "dft", "known_error": "In our tests its isomer shifts missed 27 measured ones by 0.12 mm/s on average, and its splittings were typically a quarter off, and too large for tin(II)."}, "notes": ["The parameters are for atoms at rest. Velocities are for the γ ray of 23.87 keV. The splitting has the sign of eQVzz, for the excited level's tabulated quadrupole moment Q of −132 mb (Stone, IAEA, INDC(NDS)-0833, 2021). A site's number counts its element's sites in the structure's order.", "The isomer shift is against CaSnO₃ or SnO₂, from the density at the nucleus by a straight line that is fitted to the measured shifts of 27 sites. How well it ranks similar crystals hasn't been tested.", "Spin–orbit coupling is left out, which can move the gradients at and beside Ir and Sn. In our tests it moved some heavy elements' by next to nothing, and Bi's in Bi₂Se₃ by over half."], "structure": {"cell": {"a": 4.183, "c": 11.683}, "sites": [["Mg", "2g", 0, 0.5, 0.273], ["Pd", "1a", 0, 0, 0], ["Ir", "1b", 0.5, 0.5, 0], ["Ir", "2g", 0, 0.5, 0.6426], ["Sn", "1c", 0.5, 0.5, 0.5], ["Sn", "1d", 0, 0, 0.5], ["Sn", "2g", 0, 0.5, 0.8633]], "relaxed_in": "r²SCAN", "starting_structure": "a guess, made by putting other elements into a known structure and scaling its cell"}, "values": {"sites": {"Sn1": {"isomer_shift_mm_per_s": 1.42, "quadrupole_splitting_mm_per_s": 0.69, "Vzz_1e21_V_per_m2": -8.29, "asymmetry": 0, "Vzz_axis": "along c"}, "Sn2": {"isomer_shift_mm_per_s": 1.43, "quadrupole_splitting_mm_per_s": 0.67, "Vzz_1e21_V_per_m2": -8.1, "asymmetry": 0, "Vzz_axis": "along c"}, "Sn3": {"isomer_shift_mm_per_s": 1.65, "quadrupole_splitting_mm_per_s": 1.61, "Vzz_1e21_V_per_m2": -18.1, "asymmetry": 0.67, "Vzz_axis": "along c (towards a neighbouring Ir)"}}, "mean_isomer_shift_mm_per_s": 1.54}, "ground_state": {"method": "r²SCAN", "program": "dft", "energy_above_hull_meV_per_atom": 235, "magnetic_order": "none"}, "notes_on_the_results": {"notes": ["By Löwdin's projections, Sn1's valence shell holds 1.33 s and 2.86 p electrons, of which the p orbital along the axis of Vzz holds 1.13 electrons, and the two across it 0.87 each on average; Sn2's valence shell holds 1.33 s and 2.87 p electrons, of which the p orbital along the axis of Vzz holds 1.13 electrons, and the two across it 0.87 each on average; Sn3's valence shell holds 1.50 s and 2.99 p electrons, of which the p orbital along the axis of Vzz holds 1.08 electrons, and the two across it 0.95 each on average. These counts move charge from anions to cations, so they compare only between sites with like neighbours, and to about 0.03 electron. In our tests such counts followed large changes of a gradient, but not always those of about 10%. In a few test crystals an s electron was worth about +3.6 mm/s of shift, and a p electron −0.4."]}, "run_times": {"this_property": ["r²SCAN single point with electric field gradients, 2 runs (10 atoms): 16 s (968 k-points) and 24 s (1,960 k-points) on 16 vCPUs (AMD EPYC).", "r²SCAN single point (10 atoms, 432 k-points): 44 s on 4 vCPUs (AMD EPYC).", "Together these used 14 vCPU-minutes."]}}